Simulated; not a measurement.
{"formula": "Sc2Co3Zn", "space_group": "P6_3/mmc", "property": "relaxed structure and formation energy", "method": {"name": "r²SCAN", "program": "dft", "known_error": "On magnetic metals in our tests, it missed measured formation enthalpies by 0.08 eV per atom and volumes by 2% on average. Its competing phases and elements may have used any of our builds. Put on one zero, their energies agreed within 0.13 meV per atom in nine of ten, but about one magnetic run in fifty ended in another state."}, "notes": ["A learned potential took the relaxation's first steps, and DFT finished it. No distortion of lower symmetry was looked for, except any that an order of spins or orbitals brings, so the crystal may be unstable against one.", "The hull is built from a list of measured and predicted phases of these elements, in the same method. Most of those were relaxed by a learned potential and then loosely by DFT, which in a few left the potential's cell as it was.", "In our tests the cohesive energies of 22 transition metals missed by 0.4 eV per atom on average, and a compound carries its elements' errors in proportion.", "The states at the Fermi level are averaged over about 0.1 eV.", "The formation energy is relative to hcp Sc (ferromagnetic in r²SCAN, unlike the real metal; the moments lower that metal by about 40 meV per Sc atom), ferromagnetic fcc Co (lower in r²SCAN than its usual form) and hcp Zn.", "Our list of phases has no other structure of this formula, so none was compared.", "r²SCAN puts the magnetic metals Cr, Fe and Co too low in energy beside many of their compounds, so one that has been made can seem unstable, most of all where that element is among its competing phases. In our tests, the formation energies of CoSb, Co₂P, Zr₂Co, HfCo₂, FeGe, FeSi and Cr₃Si lay about 0.1 to 0.2 eV per atom above measured ones, but those of Pt's alloys with Cr or Fe (CrPt₃, FePt, FePt₃ and Fe₃Pt) lay about as far below.", "r²SCAN can give a metal moments that are too large, or that the real one lacks, and can choose the wrong order."], "values": {"formation_energy_eV_per_atom": -0.31, "energy_above_hull_meV_per_atom": 0, "cohesive_energy_eV_per_atom": 4.26, "band_gap_eV": 0.0, "states_at_fermi_level_per_eV_per_atom": 0.55, "unenhanced_sommerfeld_coefficient_mJ_per_K2_per_mol_of_atoms": 1.29, "density_g_per_cm3": 6.38, "volume_Å3_per_atom": 14.4, "magnetic_order": "ferromagnetic", "kind_of_order_is_decided_in_this_method": true, "net_moment_μB_per_formula_unit": 3.65, "dimensions_of_bonding": 3, "is_polar": false, "nearest_neighbours_Å": {"Co–Co": 2.39, "Co–Zn": 2.53, "Sc–Co": 2.87}, "neighbours": {"Sc": "9 Co (6 at 2.87 and 3 at 3.00 Å), 3 Zn at 2.89 Å and 4 Sc (1 at 2.98 and 3 at 3.06 Å)", "Co": "4 Co (2 at 2.39 and 2 at 2.52 Å), 2 Zn at 2.53 Å and 6 Sc (4 at 2.87 and 2 at 3.00 Å) [icosahedron]", "Zn": "6 Co at 2.53 Å and 6 Sc at 2.89 Å [icosahedron]"}, "lowest_mixture_of_other_formulas": [{"formula": "ScCo2", "space_group": "Fd-3m", "share_of_atoms": 0.75, "formation_energy_eV_per_atom": -0.275, "structure_is_from": "the Materials Project"}, {"formula": "ScZn2", "space_group": "P6/mmm", "share_of_atoms": 0.25, "formation_energy_eV_per_atom": -0.407, "structure_is_by_analogy": true}], "energy_above_that_mixture_meV_per_atom": -2}, "structure": {"cell": {"a": 4.903, "c": 8.301}, "sites": [["Sc", "4f", "1/3", "2/3", 0.0708], ["Co", "6h", 0.8289, 0.6578, 0.25], ["Zn", "2a", 0, 0, 0]], "relaxed_in": "r²SCAN", "before_relaxation": {"source": "a calculated one from the Alexandria database", "space_group": "P6_3/mmc", "cell": {"a": 4.973, "c": 8.02}, "sites": [["Sc", "4f", "1/3", "2/3", 0.0675], ["Co", "6h", 0.8264, 0.6528, 0.25], ["Zn", "2a", 0, 0, 0]]}}, "run_times": {"relaxation_and_ground_state": ["The learned potential PET-OMat, first guess at the structure, which DFT may not use (12 atoms): 11 s on 4 vCPUs (AMD EPYC).", "r²SCAN single point, 5 runs (12 atoms): from 10 s (75 k-points, spin-polarised) to 25 s (320 k-points, spin-polarised, light settings) on 4 vCPUs (AMD EPYC), summing to 84 s.", "r²SCAN single point, 10 runs (spin-polarised): from 12 s (12 atoms, 320 k-points, light settings) to 31 s (12 atoms, 540 k-points) on 16 vCPUs (AMD EPYC), summing to 3.4 min.", "r²SCAN relaxation, 4 runs (spin-polarised): from 12 s (12 atoms, 320 k-points, 6 steps) to 50 s (24 atoms, 300 k-points, 4 steps) on 16 vCPUs (AMD EPYC), summing to 1.9 min.", "r²SCAN single point with band energies (12 atoms, 600 k-points, bands at 128 k-points, spin-polarised): 21 s on 16 vCPUs (AMD EPYC).", "Together these used 97 vCPU-minutes."]}}